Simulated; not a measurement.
{"formula": "Ca4As3", "space_group": "Pbam", "property": "electric field gradients and quadrupole couplings", "method": {"name": "r²SCAN+rVV10", "program": "our DFT code", "known_error": "In our tests on 74 crystals, 83 quadrupole couplings of various elements lay typically 10% from the measured ones, and within 25% four times in five, though small ones can be far off."}, "notes": ["The gradients are for atoms at rest. Vzz is the tensor's principal value of largest size. A coupling is the size of eQVzz/h, for the isotope's tabulated quadrupole moment Q (Stone, IAEA, INDC(NDS)-0833, 2021). A site's number counts its element's sites in the structure's order."], "caution": "Some of these results are doubtful; see the notes after them.", "structure": {"cell": {"a": 11.48, "b": 12.018, "c": 10.346}, "sites": [["Ca", "4e", 0, 0, 0.1852], ["Ca", "4g", 0.1014, 0.2929, 0], ["Ca", "4g", 0.2261, 0.5766, 0], ["Ca", "4h", 0.1247, 0.1365, 0.5], ["Ca", "8i", 0.0938, 0.7357, 0.2725], ["Ca", "8i", 0.1762, 0.4338, 0.3235], ["As", "4f", 0, 0.5, 0.1218], ["As", "4g", 0.1394, 0.8571, 0], ["As", "4h", 0.0388, 0.5975, 0.5], ["As", "4h", 0.1354, 0.8864, 0.5], ["As", "8i", 0.1631, 0.1763, 0.2335]], "relaxed_in": "r²SCAN+rVV10", "starting_structure": "a measured one from the Crystallography Open Database"}, "values": {"sites": {"Ca1": {"Vzz_1e21_V_per_m2": -4.02, "asymmetry": 0.09, "isotope": "43Ca", "quadrupole_coupling_size_MHz": 3.96, "highest_NQR_line_MHz": 0.848}, "Ca2": {"Vzz_1e21_V_per_m2": -1.64, "asymmetry": 0.44, "isotope": "43Ca", "quadrupole_coupling_size_MHz": 1.62, "highest_NQR_line_MHz": 0.34}, "Ca3": {"Vzz_1e21_V_per_m2": -1.14, "asymmetry": 0.97, "isotope": "43Ca", "quadrupole_coupling_size_MHz": 1.13, "highest_NQR_line_MHz": 0.217}, "Ca4": {"Vzz_1e21_V_per_m2": -4.1, "asymmetry": 0.13, "isotope": "43Ca", "quadrupole_coupling_size_MHz": 4.04, "highest_NQR_line_MHz": 0.865}, "Ca5": {"Vzz_1e21_V_per_m2": 1.99, "asymmetry": 0.7, "isotope": "43Ca", "quadrupole_coupling_size_MHz": 1.96, "highest_NQR_line_MHz": 0.399}, "Ca6": {"Vzz_1e21_V_per_m2": -2.28, "asymmetry": 0.69, "isotope": "43Ca", "quadrupole_coupling_size_MHz": 2.25, "highest_NQR_line_MHz": 0.458}, "As1": {"Vzz_1e21_V_per_m2": 31.0, "asymmetry": 0.16, "Vzz_axis": "along c (towards a neighbouring As)", "isotope": "75As", "quadrupole_coupling_size_MHz": 233, "highest_NQR_line_MHz": 117}, "As2": {"Vzz_1e21_V_per_m2": -6.64, "asymmetry": 0.0, "Vzz_axis": "at 42° to its shortest bond (to Ca)", "isotope": "75As", "quadrupole_coupling_size_MHz": 49.9, "highest_NQR_line_MHz": 25.0}, "As3": {"Vzz_1e21_V_per_m2": 25.0, "asymmetry": 0.26, "Vzz_axis": "towards a neighbouring As", "isotope": "75As", "quadrupole_coupling_size_MHz": 188, "highest_NQR_line_MHz": 94.9}, "As4": {"Vzz_1e21_V_per_m2": -4.69, "asymmetry": 0.61, "Vzz_axis": "at 40° to its shortest bond (to Ca)", "isotope": "75As", "quadrupole_coupling_size_MHz": 35.2, "highest_NQR_line_MHz": 18.7}, "As5": {"Vzz_1e21_V_per_m2": 8.83, "asymmetry": 0.32, "Vzz_axis": "at 88° to its shortest bond (to Ca)", "isotope": "75As", "quadrupole_coupling_size_MHz": 66.4, "highest_NQR_line_MHz": 33.8}}}, "ground_state": {"method": "r²SCAN+rVV10", "program": "our DFT code", "energy_above_hull_meV_per_atom": 0, "magnetic_order": "none"}, "notes_on_the_results": {"notes": ["By Löwdin's projections, As1's p orbital along the axis of Vzz holds 0.97 electrons, and the two across it 1.51 each on average; As3's p orbital along the axis of Vzz holds 1.00 electrons, and the two across it 1.48 each on average; As5's p orbital along the axis of Vzz holds 1.39 electrons, and the two across it 1.46 each on average. These counts move charge from anions to cations, so they compare only between sites with like neighbours, and to about 0.03 electron. In our tests such counts followed large changes of a gradient, but not always those of about 10%.", "Where the asymmetry is near 1, Vzz's sign and axis say little.", "The remaining notes are on the crystal's structure and ground state.", "An estimate puts this formula's other structure higher. It rests on a stored DFT result in ABINIT's r²SCAN, shifted by a fit to the scale of our DFT code's r²SCAN+rVV10. Only the shift depends on a structure that a learned potential relaxed.", "At its size, the gap in r²SCAN+rVV10 is typically 20 to 40% too narrow, by our tests, and can be under half the real one."]}, "run_times": {"this_property": ["Our DFT code, r²SCAN+rVV10 single point with electric field gradients (56 atoms, 36 k-points): 50 s on 16 vCPUs (AMD EPYC).", "Our DFT code, r²SCAN+rVV10 single point (56 atoms, 36 k-points): 78 s on 16 vCPUs (AMD EPYC).", "Together these used 34 vCPU-minutes."]}}